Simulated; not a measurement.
{"title": "Ligand exchange on a hydrogen-ended face, on Si₀.₅Ge₀.₅(100)-(2×1), with one H on each dimer atom: WF₆ binds at Si–H and loses F as HF", "sort": "ligand exchange on a hydrogen-ended face", "process": "Steps of this sort occur in a precursor's half-cycle of atomic layer deposition. These molecules and this surface are one of many combinations that were calculated for comparison, and need not be a working process.", "equation": "Si–H* + WF₆ → Si–WF₅* + HF", "notation": "A star marks what is bound to the surface.", "surface": "Si₀.₅Ge₀.₅(100)-(2×1), with one H on each dimer atom", "molecules": ["WF₆, tungsten hexafluoride", "HF, hydrogen fluoride"], "series": [{"series": "on several surfaces: WF₆ binds at X–H and loses F as HF", "what_changes": "the surface", "here": "Si₀.₅Ge₀.₅(100)-(2×1), with one H on each dimer atom"}], "method": {"slab": "The slab was cut from the bulk crystal, with 7 atomic layers and an H-capped back. The lowest 2 layers and their H are held. The cell has r²SCAN+rVV10's own lattice constants. The alloy is one random arrangement, with each layer half Ge and every dimer Si–Ge, whereas Ge gathers at a real face. For this record DFT relaxed all but the 32 held atoms of the slab's 80 (Ge₂₈Si₂₈H₂₄), in a periodic cell of 11.07 by 11.07 Å at 90° (1.22 nm²) that is 27.5 Å high.", "dft": "Plane-wave PAW DFT in our DFT code, with a cutoff of 570 eV (around which the plane waves fade out), a 2×2 mesh of k-points shifted from Γ by 0.5 and 0.5 of a step, Gaussian smearing of 0.01 eV and a dipole correction. Each gas is one molecule in a box, at the same cutoff. Structures were converged on r²SCAN+rVV10's own forces, to 0.03 eV/Å unless a doubt says otherwise, by our optimiser, in which a learned potential only chooses the next point. Each energy is then a single point with a search for lower electronic states, magnetic ones included. The values in HSE06-D3(BJ), rev-vdW-DF2 and RPBE are such single points on r²SCAN+rVV10's structures, and not those methods' own minima or saddles. RPBE has no dispersion term, so can put a state that dispersion binds, as it does a large adsorbed molecule, far too high.", "search": "Paths were searched with the potential PET-MAD (PET-MAD-S 1.6, learned from r²SCAN without spin), with D3(BJ) added. From 6 choices of reacting atoms it relaxed 224 poses with the bonds half made, tried to climb from 33 of them to saddles, and drove the bonds from 20 other starts, and found 46 paths, repeats included. The choices were of these sorts: at a SiH bonded to three Ge, with that group's own hydrogen; at a SiH bonded to two Ge and one Si, with that group's own hydrogen; at a SiH bonded to one Ge and two Si, with that group's own hydrogen. A second learned potential made 161 further searches for saddles and relaxed 200 poses of the adsorbed gas. 6 of the lowest paths were then tried in DFT. The record gives one that runs downhill from the gas if there is one, and otherwise the lowest, preferring those without side reactions. Each saddle has a negative curvature in DFT, and was followed down on both sides. A lower path, or another reaction altogether, may exist. Any barrier between the gas and the path's start wasn't searched for in DFT.", "clusters": "A value “on a cluster” is the slab's in HSE06-D3(BJ), plus the named method's less HSE06-D3(BJ)'s on H10F6Ge3SiW, which is cut from each structure around the reacting atoms, with H on its 8 cut bonds. A gas is its own cluster. Those runs are our DFT code's, all-electron and scalar-relativistic, with the functionals in x2c-TZVPPall with added diffuse functions, and with no counterpoise correction. Whatever the cluster leaves out, such as most of a molecule's binding by dispersion, stays the hybrid's. As a test of the cut, the change from r²SCAN+rVV10 to HSE06-D3(BJ) in the barrier differs by 0.01 eV between cluster and slab, or 1% of that value.", "zero_point_terms": "They are harmonic, from the vibrations of 13 atoms at and around the reacting bonds, with all the others held. Each is for r²SCAN+rVV10's own states, and needn't suit a method whose value is between others.", "warnings": "The optimiser's points go through the program's interface for dynamics, which can warn of a trajectory's energy whenever the search jumps to an unrelated structure. A real change of electronic state at a given structure shows against its single point, and is then listed as a doubt."}, "known_errors": ["This sort of step hasn't been checked against measurements. Where 17 of our saddles' energies from the gas were set against experiments, mostly for small molecules on silicon and metals, r²SCAN+rVV10 was off by 0.38 eV on average (70% of their mean size), and too low in 16. On the same structures the error was 0.30 eV (55%) in rev-vdW-DF2, 0.28 eV (51%) in RPBE.", "In 97 random steps of this kind, searched with one potential, a second search with twice the tries found a path more than 0.1 eV lower, or one with no barrier, in 16, where barriers averaged 0.9 eV. Three slower ones hadn't ended, and neither search can find a mechanism that wasn't among its routes.", "On our structures, mostly of non-metals, VASP's single points repeated 133 of r²SCAN+rVV10's barriers to 0.008 eV on average (1% of their mean size), and 159 reaction energies to 0.012 eV (1%). A finer k-mesh moved such values by under 0.01 eV on average (under 1%), and by 0.17 eV at most.", "Energies are electronic ones, extrapolated to no smearing, with no zero-point, thermal or entropy terms and no spin–orbit coupling. They hold for this slab and coverage, and the slab's size wasn't varied for this case."], "doubts": ["Some of these results are doubtful; see the notes after them."], "reacting_bonds": {"site_and_mechanism": "at a SiH bonded to three Ge, with that group's own hydrogen", "bonds_to_form": ["H77–F82", "W81–Si53"], "bonds_to_break": ["Si53–H77"], "bonds_free_to_break_or_stay": ["W81–F82"]}, "outcome": "One saddle was found on the path.", "values": [{"quantity": "barrier", "definition": "The energy of the saddle less that of the adsorbed complex. The path itself starts 0.42 eV above the latter, and no barrier between those two was calculated.", "eV": {"r²SCAN+rVV10": 1.75, "HSE06-D3(BJ)": 1.79, "rev-vdW-DF2": 1.74, "RPBE": 1.99, "ωB97M-V on a cluster": 2.0}, "agreement": "The slab's 3 methods with dispersion span 0.05 eV, or 3% of r²SCAN+rVV10's value.", "zero_point_term_to_add_eV": {"r²SCAN+rVV10": -0.06}}, {"quantity": "saddle's energy from the gas", "definition": "The energy of the saddle less that of the reactants apart. It's negative where the saddle lies below the gas's level.", "eV": {"r²SCAN+rVV10": 1.4, "HSE06-D3(BJ)": 1.38, "rev-vdW-DF2": 1.45, "RPBE": 2.21, "ωB97M-V on a cluster": 1.61}, "agreement": "The slab's 3 methods with dispersion agree on the sign, and span 0.07 eV, or 5% of r²SCAN+rVV10's value. RPBE, without dispersion, has the same sign as r²SCAN+rVV10.", "zero_point_term_to_add_eV": {"r²SCAN+rVV10": -0.05}}, {"quantity": "reverse barrier", "definition": "The energy of the saddle less that of the path's end.", "eV": {"r²SCAN+rVV10": 0.59, "HSE06-D3(BJ)": 0.85, "rev-vdW-DF2": 0.57, "RPBE": 0.55, "ωB97M-V on a cluster": 0.97}, "agreement": "The slab's 3 methods with dispersion span 0.28 eV, or 47% of r²SCAN+rVV10's value.", "zero_point_term_to_add_eV": {"r²SCAN+rVV10": -0.11}}, {"quantity": "largest rise", "definition": "Each method's own largest rise from one state to a later one, between the reactants and the products, among the states that it calculated. In r²SCAN+rVV10 it's from the adsorbed complex to the saddle.", "eV": {"r²SCAN+rVV10": 1.75, "HSE06-D3(BJ)": 1.79, "rev-vdW-DF2": 1.74, "RPBE": 2.21, "ωB97M-V on a cluster": 2.0}, "agreement": "The slab's 3 methods with dispersion span 0.05 eV, or 3% of r²SCAN+rVV10's value.", "zero_point_term_to_add_eV": {"r²SCAN+rVV10": -0.06}}, {"quantity": "adsorption energy", "definition": "The energy of the adsorbed complex less that of the reactants apart. It's negative where the gas binds, before it reacts. Only places near the reacting sites were searched.", "eV": {"r²SCAN+rVV10": -0.35, "HSE06-D3(BJ)": -0.41, "rev-vdW-DF2": -0.3, "RPBE": 0.22, "ωB97M-V on a cluster": -0.39}, "agreement": "The slab's 3 methods with dispersion agree on the sign, and span 0.11 eV, or 31% of r²SCAN+rVV10's value. RPBE, without dispersion, has the opposite sign to r²SCAN+rVV10.", "zero_point_term_to_add_eV": {"r²SCAN+rVV10": 0.01}}, {"quantity": "reaction energy", "definition": "The energy of the products apart less that of the reactants apart. It's negative where the step releases energy. The surface after was relaxed from this path's end, and may not be in its lowest form.", "eV": {"r²SCAN+rVV10": 1.02, "HSE06-D3(BJ)": 0.63, "rev-vdW-DF2": 0.99, "RPBE": 1.48, "ωB97M-V on a cluster": 0.78}, "agreement": "The slab's 3 methods with dispersion agree on the sign, and span 0.39 eV, or 38% of r²SCAN+rVV10's value. RPBE, without dispersion, has the same sign as r²SCAN+rVV10.", "zero_point_term_to_add_eV": {"r²SCAN+rVV10": -0.01}}, {"quantity": "reaction energy before anything leaves", "definition": "The energy of the path's end less that of the reactants apart.", "eV": {"r²SCAN+rVV10": 0.8, "HSE06-D3(BJ)": 0.53, "rev-vdW-DF2": 0.88, "RPBE": 1.66, "ωB97M-V on a cluster": 0.64}, "agreement": "The slab's 3 methods with dispersion agree on the sign, and span 0.35 eV, or 44% of r²SCAN+rVV10's value. RPBE, without dispersion, has the same sign as r²SCAN+rVV10.", "zero_point_term_to_add_eV": {"r²SCAN+rVV10": 0.05}}, {"quantity": "desorption energy of what leaves", "definition": "The energy of the products apart less that of the path's end. It includes the surface's relaxation afterwards, and no barrier to it was searched for.", "eV": {"r²SCAN+rVV10": 0.22, "HSE06-D3(BJ)": 0.1, "rev-vdW-DF2": 0.11, "RPBE": -0.18, "ωB97M-V on a cluster": 0.14}, "agreement": "The slab's 3 methods with dispersion agree on the sign, and span 0.12 eV, or 55% of r²SCAN+rVV10's value. RPBE, without dispersion, has the opposite sign to r²SCAN+rVV10.", "zero_point_term_to_add_eV": {"r²SCAN+rVV10": -0.06}}], "rate_constants": {"about": "log₁₀ of rates in s⁻¹ over one saddle at one site, by harmonic transition-state theory. Each takes its method's energies, and r²SCAN+rVV10's quantum vibrations of the atoms that the zero-point terms cover, with those under 50 cm⁻¹ raised to that. The spread is that of the methods with dispersion. It isn't the whole error, since tunnelling, other paths, anharmonic motion and the other atoms' entropy are left out. None is given where a barrier is too low for the theory, or from a molecule that the method binds by under 3kT. They haven't been checked against measurements, and aren't rates of growth or etching.", "tables": [{"of": "From the gas over the saddle. It's for a free site and an ideal gas at 1 Torr, and holds while adsorbed molecules mostly desorb again. None is given where they would mostly fill the site.", "rates": [{"celsius": 100, "log10_per_second": {"r²SCAN+rVV10": -17.4, "HSE06-D3(BJ)": -17.2, "rev-vdW-DF2": -18.0, "RPBE": -28.4, "ωB97M-V on a cluster": -20.2}, "spread_in_decades": 3.0}, {"celsius": 200, "log10_per_second": {"r²SCAN+rVV10": -13.4, "HSE06-D3(BJ)": -13.2, "rev-vdW-DF2": -13.9, "RPBE": -22.0, "ωB97M-V on a cluster": -15.6}, "spread_in_decades": 2.4}, {"celsius": 300, "log10_per_second": {"r²SCAN+rVV10": -10.7, "HSE06-D3(BJ)": -10.6, "rev-vdW-DF2": -11.1, "RPBE": -17.9, "ωB97M-V on a cluster": -12.6}, "spread_in_decades": 2.0}, {"celsius": 400, "log10_per_second": {"r²SCAN+rVV10": -8.8, "HSE06-D3(BJ)": -8.7, "rev-vdW-DF2": -9.2, "RPBE": -14.9, "ωB97M-V on a cluster": -10.4}, "spread_in_decades": 1.7}]}, {"of": "From the adsorbed complex over the saddle. The molecule can desorb instead, so this doesn't rank gases by how readily they react.", "rates": [{"celsius": 100, "log10_per_second": {"r²SCAN+rVV10": -10.7, "HSE06-D3(BJ)": -11.4, "rev-vdW-DF2": -10.7, "RPBE": null, "ωB97M-V on a cluster": -14.1}, "spread_in_decades": 3.4}, {"celsius": 200, "log10_per_second": {"r²SCAN+rVV10": -5.9, "HSE06-D3(BJ)": -6.4, "rev-vdW-DF2": -5.9, "RPBE": null, "ωB97M-V on a cluster": -8.6}, "spread_in_decades": 2.7}, {"celsius": 300, "log10_per_second": {"r²SCAN+rVV10": -2.8, "HSE06-D3(BJ)": -3.2, "rev-vdW-DF2": -2.7, "RPBE": null, "ωB97M-V on a cluster": -5.0}, "spread_in_decades": 2.3}, {"celsius": 400, "log10_per_second": {"r²SCAN+rVV10": -0.6, "HSE06-D3(BJ)": -0.9, "rev-vdW-DF2": -0.5, "RPBE": null, "ωB97M-V on a cluster": -2.4}, "spread_in_decades": 1.9}]}, {"of": "Backwards from the path's end over the saddle. The molecule can desorb instead, so this doesn't rank gases by how readily they react.", "rates": [{"celsius": 100, "log10_per_second": {"r²SCAN+rVV10": 5.4, "HSE06-D3(BJ)": null, "rev-vdW-DF2": null, "RPBE": null, "ωB97M-V on a cluster": null}}, {"celsius": 200, "log10_per_second": {"r²SCAN+rVV10": 6.7, "HSE06-D3(BJ)": null, "rev-vdW-DF2": null, "RPBE": null, "ωB97M-V on a cluster": null}}, {"celsius": 300, "log10_per_second": {"r²SCAN+rVV10": 7.6, "HSE06-D3(BJ)": null, "rev-vdW-DF2": null, "RPBE": null, "ωB97M-V on a cluster": null}}]}]}, "notes": ["A separate search over sites and conformers found no product of this equation alone that lies more than 0.05 eV below this path's."], "states": {"about": "All of these are r²SCAN+rVV10's, unless a key names another method. An atom's number is its place in the cell, and a bonded neighbour is any atom within about 1.3 times the sum of the covalent radii, which at a saddle can be a mere contact. Energies count from the surface before the step, with any arriving gas far away. An imaginary wavenumber is from DFT's curvature along a direction that the optimiser's model gave, so its size is a lower limit. Stiff vibrations are the harmonic ones above 1300 cm⁻¹, of the atoms around the reacting bonds alone. Bader's charges are left out where their basins were doubtful, and on a slab with covalent bonds between like atoms, where their signs can mislead. Löwdin's are on another scale, and are too positive by the electrons that their orbitals miss, as their mean shows. A slab's gap and edges are those of the whole thin slab at its k-points, surface states and underside included, so they aren't the material's own. Those points omit Γ, so they can overstate even the slab's gap, and serve only to compare states. Where a molecule has no bound empty level, its LUMO is a state of its box. The dipole is the whole cell's, and is positive where its positive end is on top.", "in_order": [{"state": "the surface before the step", "is": "a minimum", "lengths_Å": {"Si53–H77": 1.49}, "stiff_vibrations_per_cm": [2062, 2161], "bonded_neighbours_Å": {"Si53": "H77 1.49, Ge46 2.38, Ge45 2.39, Ge50 2.44", "H77": "Si53 1.49"}, "loewdin_charges_e": {"Si53": 0.23, "H77": -0.05, "mean of all atoms": 0.03}, "gap_eV": {"r²SCAN+rVV10": 1.68, "HSE06-D3(BJ)": 2.07}, "band_edges_from_the_vacuum_eV": {"r²SCAN+rVV10": {"highest_filled": -5.06, "lowest_empty": -3.38}, "HSE06-D3(BJ)": {"highest_filled": -5.27, "lowest_empty": -3.2}}, "dipole_e_Å": 0.01}, {"state": "the arriving gas", "is": "a molecule of WF₆", "lengths_Å": {"W81–F82": 1.84}, "bonded_neighbours_Å": {"W81": "F87 1.84, F86 1.84, F85 1.84, F82 1.84, F83 1.84, F84 1.84", "F82": "W81 1.84"}, "loewdin_charges_e": {"W81": 2.41, "F82": -0.36, "mean of all atoms": 0.04}, "homo_lumo_gap_eV": {"r²SCAN+rVV10": 5.94, "HSE06-D3(BJ)": 7.39}}, {"state": "the adsorbed complex", "is": "a minimum off the path, the lowest that was found with the gas whole, which may lie at another site", "energy_eV": -0.35, "lengths_Å": {"W81–F82": 1.85, "F82–Ge41": 3.29, "F82–Ge46": 3.29}, "stiff_vibrations_per_cm": [2067, 2177], "bonded_neighbours_Å": {"Ge41": "Si49 2.40, Ge36 2.44, Ge56 2.45, Ge33 2.46", "Ge46": "Si53 2.38, Ge38 2.44, Ge54 2.44, Ge33 2.46", "W81": "F83 1.84, F87 1.84, F84 1.84, F86 1.84, F85 1.84, F82 1.85", "F82": "W81 1.85"}, "loewdin_charges_e": {"Ge41": -0.01, "Ge46": -0.01, "W81": 2.39, "F82": -0.38, "mean of all atoms": 0.03}, "gap_eV": {"r²SCAN+rVV10": 0.06, "HSE06-D3(BJ)": 0.26}, "dipole_e_Å": -0.1}, {"state": "the path's start", "is": "a minimum", "energy_eV": 0.07, "lengths_Å": {"H77–F82": 2.41, "W81–Si53": 3.54, "Si53–H77": 1.52, "W81–F82": 1.87}}, {"state": "the saddle", "is": "a saddle", "energy_eV": 1.4, "lengths_Å": {"H77–F82": 1.18, "W81–Si53": 2.91, "Si53–H77": 1.77, "W81–F82": 2.12}, "angles_deg": {"Si53–H77–F82": 170, "W81–F82–H77": 73, "H77–Si53–W81": 46, "F82–W81–Si53": 70}, "imaginary_wavenumber_per_cm": 820, "stiff_vibrations_per_cm": [2087], "bonded_neighbours_Å": {"Si53": "H77 1.77, Ge46 2.37, Ge45 2.42, Ge50 2.44, W81 2.91", "H77": "F82 1.18, Si53 1.77, W81 2.10", "W81": "F86 1.84, F87 1.85, F83 1.85, F85 1.85, F84 1.89, F82 2.12, H77 2.10, Si53 2.91", "F82": "H77 1.18, W81 2.12"}, "loewdin_charges_e": {"Si53": 0.08, "H77": 0.25, "W81": 2.2, "F82": -0.42, "mean of all atoms": 0.03}, "gap_eV": {"r²SCAN+rVV10": 0.82, "HSE06-D3(BJ)": 1.42}, "dipole_e_Å": -0.39}, {"state": "the path's end", "is": "a minimum", "energy_eV": 0.8, "lengths_Å": {"H77–F82": 0.94, "W81–Si53": 2.59, "Si53–H77": 3.74, "W81–F82": 3.12}, "stiff_vibrations_per_cm": [2081, 3729], "bonded_neighbours_Å": {"Si53": "Ge45 2.39, Ge46 2.40, Ge50 2.45, W81 2.59", "H77": "F82 0.94", "W81": "F84 1.85, F87 1.85, F83 1.86, F86 1.86, F85 1.87, Si53 2.59", "F82": "H77 0.94"}, "loewdin_charges_e": {"Si53": 0.06, "H77": 0.48, "W81": 2.09, "F82": -0.45, "mean of all atoms": 0.03}, "gap_eV": {"r²SCAN+rVV10": 0.79, "HSE06-D3(BJ)": 1.35}, "dipole_e_Å": -0.26}, {"state": "the surface after the step", "is": "a minimum", "lengths_Å": {"W81–Si53": 2.55}, "stiff_vibrations_per_cm": [2081], "bonded_neighbours_Å": {"Si53": "Ge45 2.38, Ge46 2.41, Ge50 2.44, W81 2.55", "W81": "F84 1.85, F86 1.86, F83 1.86, F87 1.86, F85 1.89, Si53 2.55"}, "loewdin_charges_e": {"Si53": 0.08, "W81": 2.06, "mean of all atoms": 0.03}, "gap_eV": {"r²SCAN+rVV10": 0.8, "HSE06-D3(BJ)": 1.33}, "band_edges_from_the_vacuum_eV": {"r²SCAN+rVV10": {"highest_filled": -5.49, "lowest_empty": -4.69}, "HSE06-D3(BJ)": {"highest_filled": -5.71, "lowest_empty": -4.38}}, "dipole_e_Å": -0.27}, {"state": "the leaving gas", "is": "a molecule of HF", "lengths_Å": {"H77–F82": 0.92}, "stiff_vibrations_per_cm": [4094], "bonded_neighbours_Å": {"H77": "F82 0.92", "F82": "H77 0.92"}, "loewdin_charges_e": {"H77": 0.53, "F82": -0.46, "mean of all atoms": 0.04}, "homo_lumo_gap_eV": {"r²SCAN+rVV10": 9.73, "HSE06-D3(BJ)": 10.74}}]}, "structures": {"about": "Positions in Å of the reacting groups and the atoms that hold them, with the vacuum along +z. The slab is periodic in its plane, so two bonded atoms may be printed a cell apart. The minima and saddles are r²SCAN+rVV10's.", "the path's start": "Ge45 9.62 4.22 13.83; Ge46 12.37 7.00 13.91; Ge50 8.77 7.81 15.11; Si53 10.49 6.09 15.02; H77 10.82 5.70 16.45; W81 12.02 4.44 17.75; F82 11.42 3.37 16.35; F83 13.62 4.44 18.67; F84 11.98 6.18 18.38; F85 13.13 5.05 16.38; F86 10.27 4.52 18.35; F87 11.96 2.83 18.65", "the saddle": "Ge45 9.62 4.21 13.82; Ge46 12.37 7.00 13.89; Ge50 8.78 7.79 15.13; Si53 10.52 6.09 15.07; H77 10.72 4.71 16.16; W81 11.63 5.76 17.73; F82 11.01 3.89 16.96; F83 12.84 6.74 18.73; F84 11.23 7.55 17.25; F85 13.08 5.32 16.66; F86 9.89 5.78 18.32; F87 11.94 4.50 19.05", "the path's end": "Ge45 9.64 4.23 13.83; Ge46 12.37 7.01 13.90; Ge50 8.78 7.79 15.13; Si53 10.52 6.06 15.09; H77 9.79 2.75 16.66; W81 11.63 5.55 17.37; F82 10.71 2.70 16.50; F83 13.25 6.38 17.74; F84 11.03 7.26 17.76; F85 12.65 4.62 16.11; F86 9.90 5.11 17.92; F87 12.04 4.10 18.45"}, "notes_on_the_results": {"doubts": ["The path's start lies 0.42 eV above the adsorbed complex. No path up to it was converged, so a higher saddle may lie there. Or a much easier way may start from that complex."]}, "run_times": ["search for the step's paths with the learned potential PET-MAD and D3(BJ) (87 atoms): 3,920 s on 16 vCPUs (AMD EPYC).", "first guesses at the step's saddles with the learned potential PET-MAD and D3(BJ) (87 atoms): 278 s on 16 vCPUs (AMD EPYC).", "searches for saddles and their ends with a learned potential, and not DFT, 3 runs (87 atoms): 15 to 373 s each on one shared H100.", "turning groups about their bonds, with no energies: 3 s on 4 vCPUs (AMD EPYC).", "relaxations with a learned potential, and not DFT, 2 runs (85 to 87 atoms): 37 to 38 s each on one shared H100.", "checks of the proposed structures with the learned potential PET-MAD and D3(BJ), 2 runs (87 atoms): 73 to 122 s each on 8 vCPUs (AMD EPYC, Intel Xeon).", "r²SCAN+rVV10 relaxation in our DFT code, with the learned potential PET-MAD choosing the steps, 10 runs (80 to 87 atoms): 71 to 390 s each on 16 vCPUs (AMD EPYC, Intel Xeon).", "r²SCAN+rVV10 single point in our DFT code, with a search for lower electronic states, 13 runs (80 to 87 atoms): 111 to 1,707 s each on 16 vCPUs (AMD EPYC, AMD EPYC 9R45, Intel Xeon).", "r²SCAN+rVV10 relaxation of a molecule in our DFT code, with the learned potential PET-MAD choosing the steps, 2 runs (2 to 7 atoms): 19 to 32 s each on 8 vCPUs (AMD EPYC).", "r²SCAN+rVV10 single point of a molecule in our DFT code, with a search for lower electronic states, 2 runs (2 to 7 atoms): 26 to 31 s each on 8 vCPUs (AMD EPYC).", "r²SCAN+rVV10 search for saddles and their ends in our DFT code, with the learned potential PET-MAD choosing the steps (87 atoms): 1,642 s on 16 vCPUs (AMD EPYC).", "search for the lowest product with the learned potential PET-MAD and D3(BJ) (87 atoms): 249 s on 16 vCPUs (AMD EPYC).", "rev-vdW-DF2 single point of a molecule in our DFT code, with a search for lower electronic states, 2 runs (2 to 7 atoms): 14 to 32 s each on 8 vCPUs (AMD EPYC, Intel Xeon).", "RPBE single point of a molecule in our DFT code, with a search for lower electronic states, 2 runs (2 to 7 atoms): 11 to 18 s each on 8 vCPUs (AMD EPYC, Intel Xeon).", "HSE06-D3(BJ) single point of a molecule in our DFT code, with a search for lower electronic states (7 atoms): 12 s on one H200.", "HSE06-D3(BJ) single point of a molecule in our DFT code, with a search for lower electronic states (2 atoms): 32 s on 8 vCPUs (Intel Xeon).", "rev-vdW-DF2 single point in our DFT code, with a search for lower electronic states (80 atoms): 79 s on 16 vCPUs (Intel Xeon 6975P-C).", "RPBE single point in our DFT code, with a search for lower electronic states (80 atoms): 109 s on 16 vCPUs (Intel Xeon).", "HSE06-D3(BJ) single point in our DFT code, with a search for lower electronic states (80 atoms): 344 s on 16 vCPUs (AMD EPYC).", "rev-vdW-DF2 single points on 4 structures in our DFT code, with a search for lower electronic states (87 atoms): 2,713 s on 16 vCPUs (Intel Xeon).", "RPBE single points on 4 structures in our DFT code, with a search for lower electronic states (87 atoms): 556 s on 16 vCPUs (Intel Xeon).", "HSE06-D3(BJ) single points on 4 structures in our DFT code, with a search for lower electronic states (87 atoms): 2,183 s on 16 vCPUs (AMD EPYC).", "r²SCAN+rVV10 force constants by finite differences in our DFT code, 5 runs (80 to 87 atoms): 613 to 2,388 s each on 16 vCPUs (AMD EPYC, Intel Xeon, Intel Xeon 6975P-C).", "r²SCAN+rVV10 force constants by finite differences in our DFT code, 2 runs (2 to 7 atoms): 68 to 131 s each on 8 vCPUs (AMD EPYC, Intel Xeon).", "single points of a molecule or a capped cluster in HSE06-D3(BJ), ωB97M-V, r²SCAN+rVV10, in a triple-zeta basis, in our DFT code, 7 runs (2 to 21 atoms): 4 to 57 s each on 8 vCPUs (Intel Xeon)."]}